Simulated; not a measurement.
{"series": "Co(NO)* → Co* + NO*, on the clean faces of conductors", "what_changes": "the face", "about": "These values are gathered from the members' own records, and the series may have further members that aren't given here. A pair of members is compared in the methods that have both. The methods disagree on it if two put it in opposite orders, each by more than any stated margin, and it's otherwise too close to tell if one is within that margin. Signs are counted likewise. A percentage is null where the mean size is within the margin. Agreement between methods doesn't show that they're right.", "quantities": [{"quantity": "the reaction's energy, in eV", "methods_and_checks": ["Plane-wave PAW DFT. rev-vdW-DF2 made the structures and vibrations, from starts that learned potentials proposed, and r²SCAN+rVV10, optB88-vdW and RPBE are single points on those structures. optB88-vdW is close kin to rev-vdW-DF2, so their agreement shows little, and RPBE has no dispersion, so it binds large fragments too weakly. A star marks what is adsorbed. Each fragment is alone in its cell on a clean face, where a film that grows is crowded and rough. Energies are electronic, with no zero-point energy unless they say so. Against 9 binding energies of H, O and small molecules on Ru, Rh and Ir, derived from measurements, the mean absolute error was 0.33 eV (29% of the mean size) in rev-vdW-DF2, 0.49 (43%) in r²SCAN+rVV10, 0.33 (29%) in optB88-vdW and 0.29 (25%) in RPBE. In rev-vdW-DF2, all of them were too strong. RPBE's error is mostly that of NH₃ and two alkanes, which it binds too weakly or not at all. In rev-vdW-DF2, 7 differences between them of over 0.2 eV (0.61 on average) were 25% off, and 100% had the right sign. So rev-vdW-DF2 missed our pass mark (0.2 eV and 25%, with differences under 50% off and 85% right in sign). Trends between faces are barely tested. No measured case had a halogen, a precursor or a large ligand, or was on Mo or a compound. In all 26 whole reactions that were checked against tabulated enthalpies (of metal halides, carbonyls and RuO₄), all four methods put the way from the gaseous precursor to the film too far uphill, by a mean 1.6 to 1.9 eV a molecule (47% to 57% of the mean size). Their spread doesn't show this error, and how it's shared among the steps is unknown."], "members": [{"member": "Co(0001)", "note": "Co(NO)* has a ligand that touches its Co only by another atom than the usual N, which is 2.50 Å away.", "rev-vdW-DF2": -0.07, "r²SCAN+rVV10": -0.04, "optB88-vdW": -0.06, "RPBE": -0.22}, {"member": "CoAl(110)", "note": "Co(NO)* has a moment, but r²SCAN+rVV10 would make the whole slab a magnet. So that method ran without spin, and its energy includes rev-vdW-DF2's change with spin, of -0.03 eV. Co* has a moment, but r²SCAN+rVV10 would make the whole slab a magnet. So that method ran without spin, and its energy includes rev-vdW-DF2's change with spin, of -0.68 eV. Co* has a moment in RPBE that differs from rev-vdW-DF2's by over 2 μB, so that energy may include the slab's own magnetism. Co* had the program's warning on its electronic state: unconfirmed state.", "rev-vdW-DF2": -0.09, "optB88-vdW": -0.05, "RPBE": 0.12}, {"member": "CoSi(100)", "note": "Co* has a moment, but r²SCAN+rVV10 would make the whole slab a magnet. So that method ran without spin, and its energy includes rev-vdW-DF2's change with spin, of -0.08 eV.", "rev-vdW-DF2": 0.57, "r²SCAN+rVV10": 0.69, "optB88-vdW": 0.56, "RPBE": 0.36}, {"member": "CoSi₂(110)", "rev-vdW-DF2": -0.5, "r²SCAN+rVV10": -0.44, "optB88-vdW": -0.41, "RPBE": -0.85}, {"member": "CoSi₂(111)", "rev-vdW-DF2": 1.08, "r²SCAN+rVV10": 0.88, "optB88-vdW": 1.01, "RPBE": 1.38}]}, {"quantity": "the barrier, as the rise from the reactants to the highest of them, the top and the products, in eV", "methods_and_checks": ["Plane-wave PAW DFT. rev-vdW-DF2 made the structures and vibrations, from starts that learned potentials proposed, and r²SCAN+rVV10, optB88-vdW and RPBE are single points on those structures. optB88-vdW is close kin to rev-vdW-DF2, so their agreement shows little, and RPBE has no dispersion, so it binds large fragments too weakly. A star marks what is adsorbed. Each fragment is alone in its cell on a clean face, where a film that grows is crowded and rough. Energies are electronic, with no zero-point energy unless they say so. Against 15 barriers of small molecules on Ru, Rh, Ir and NiAl, derived from measurements (three are those of functionals that match molecular beams, one of them RPBE), the mean absolute error was 0.41 eV (46% of the mean size) in rev-vdW-DF2, 0.50 (55%) in r²SCAN+rVV10, 0.35 (39%) in optB88-vdW and 0.16 (18%) in RPBE. On average rev-vdW-DF2 put the 7 from the gas 0.56 eV (77%) too low, the 5 splittings on the surface 0.29 eV (31%) too low and the 3 recombinations 0.28 eV (22%) too high. In rev-vdW-DF2, 29 differences between them of over 0.2 eV (0.87 on average) were 58% off, and 86% had the right sign. So rev-vdW-DF2 missed our pass mark (0.2 eV and 25%, with differences under 50% off and 85% right in sign). RPBE met it. Trends between faces are barely tested. No measured case had a halogen, a precursor or a large ligand, or was on Mo or a silicide. In all 26 whole reactions that were checked against tabulated enthalpies (of metal halides, carbonyls and RuO₄), all four methods put the way from the gaseous precursor to the film too far uphill, by a mean 1.6 to 1.9 eV a molecule (47% to 57% of the mean size). Their spread doesn't show this error, and how it's shared among the steps is unknown."], "members": [{"member": "Co(0001)", "note": "Co(NO)* has a ligand that touches its Co only by another atom than the usual N, which is 2.50 Å away.", "rev-vdW-DF2": 0.21, "r²SCAN+rVV10": 0.1, "optB88-vdW": 0.21, "RPBE": 0.09}, {"member": "CoAl(110)", "note": "Co(NO)* has a moment, but r²SCAN+rVV10 would make the whole slab a magnet. So that method ran without spin, and its energy includes rev-vdW-DF2's change with spin, of -0.03 eV. Co* has a moment, but r²SCAN+rVV10 would make the whole slab a magnet. So that method ran without spin, and its energy includes rev-vdW-DF2's change with spin, of -0.68 eV. Co* has a moment in RPBE that differs from rev-vdW-DF2's by over 2 μB, so that energy may include the slab's own magnetism. Co* had the program's warning on its electronic state: unconfirmed state. On a rigid slab the saddle has no imaginary mode, so its lowest one is left out of the rates. The top has a moment, but r²SCAN+rVV10 would make the whole slab a magnet. So that method ran without spin, and its energy includes rev-vdW-DF2's change with spin, of -0.48 eV. The top has a moment in RPBE that differs from rev-vdW-DF2's by over 2 μB, so that energy may include the slab's own magnetism. ", "rev-vdW-DF2": 0.27, "optB88-vdW": 0.3, "RPBE": 0.57}, {"member": "CoSi(100)", "note": "Co* has a moment, but r²SCAN+rVV10 would make the whole slab a magnet. So that method ran without spin, and its energy includes rev-vdW-DF2's change with spin, of -0.08 eV. The top has a moment, but r²SCAN+rVV10 would make the whole slab a magnet. So that method ran without spin, and its energy includes rev-vdW-DF2's change with spin, of -0.08 eV. ", "rev-vdW-DF2": 0.75, "r²SCAN+rVV10": 0.84, "optB88-vdW": 0.72, "RPBE": 0.66}, {"member": "CoSi₂(110)", "rev-vdW-DF2": 0.35, "r²SCAN+rVV10": 0.44, "optB88-vdW": 0.5, "RPBE": 0.16}, {"member": "CoSi₂(111)", "rev-vdW-DF2": 1.52, "r²SCAN+rVV10": 1.35, "optB88-vdW": 1.49, "RPBE": 1.83}]}]}